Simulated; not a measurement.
{"formula": "CsGdAuTe3", "space_group": "Cmcm", "property": "electric field gradients and quadrupole couplings", "method": {"name": "r²SCAN+rVV10", "program": "dft", "known_error": "These runs use the DFT code's usual PAW data, as the ground state did."}, "notes": ["The gradients are for atoms at rest. Vzz is the tensor's principal value of largest size. A coupling is the size of eQVzz/h, for the isotope's tabulated quadrupole moment Q (Stone, IAEA, INDC(NDS)-0833, 2021). A site's number counts its element's sites in the structure's order.", "Spin–orbit coupling is left out, which can move the gradients at and beside Gd, Au and Te. In our tests it moved some heavy elements' by next to nothing, and Bi's in Bi₂Se₃ by over half.", "The gradient at Gd is less sure than the known error says: in our tests on three metals, Gd's was 0.4 to 1.6 times the measured one.", "The gradients are those of the magnetic state, whose order, uneven filling of the orbitals or slight distortion can give a site a gradient or an asymmetry that the structure's symmetry forbids. Where it makes a site's atoms differ, the largest is given. An NQR line leaves out the hyperfine field of that order, which would split it."], "caution": "Some of these results are doubtful; see the notes after them.", "structure": {"cell": {"a": 4.248, "b": 17.425, "c": 11.366}, "sites": [["Cs", "4c", 0, 0.2498, 0.25], ["Gd", "4a", 0, 0, 0], ["Au", "4c", 0, 0.5353, 0.25], ["Te", "4c", 0, 0.9324, 0.25], ["Te", "8f", 0, 0.3753, 0.5515]], "relaxed_in": "r²SCAN+rVV10", "starting_structure": "a calculated one from the Open Quantum Materials Database"}, "values": {"sites": {"Cs": {"Vzz_1e21_V_per_m2": 4.85, "asymmetry": 0.46, "isotope": "133Cs", "quadrupole_coupling_size_MHz": 0.403, "highest_NQR_line_MHz": 0.084}, "Gd": {"Vzz_1e21_V_per_m2": -6.18, "asymmetry": 0.71, "isotope": "155Gd", "quadrupole_coupling_size_MHz": 190, "highest_NQR_line_MHz": 103}, "Au": {"Vzz_1e21_V_per_m2": -9.02, "asymmetry": 0.67, "Vzz_axis": "along c", "isotope": "197Au", "quadrupole_coupling_size_MHz": 119, "highest_NQR_line_MHz": 63.9}, "Te1": {"Vzz_1e21_V_per_m2": 34.1, "asymmetry": 0.17}, "Te2": {"Vzz_1e21_V_per_m2": 27.0, "asymmetry": 0.53}}}, "ground_state": {"method": "r²SCAN+rVV10", "program": "dft", "energy_above_hull_meV_per_atom": 48, "magnetic_order": "antiferromagnetic", "kind_of_order_is_decided_in_this_method": false}, "notes_on_the_results": {"notes": ["At Au, a coarser mesh of k-points changes the gradient by 5%.", "The gradient at Au is less sure than the known error says. Those of linear gold(I) were 11 to 38% too small, and those of square-planar gold(III) up to 1.9 mm/s off, most of all where the measured one is near zero.", "At Cs, Gd, Te1 and Te2, a coarser mesh of k-points may change the gradient by up to a quarter, or by 0.04 × 10²¹ V/m² where it is small.", "The remaining notes are on the crystal's structure and ground state.", "The magnetic order is undecided, since the lowest states are too close to rank with confidence.", "r²SCAN+rVV10 can choose the wrong magnetic order in a metal."]}, "run_times": {"this_property": ["r²SCAN+rVV10 single point with electric field gradients (24 atoms, 224 k-points, spin-polarised): 2.6 min on 16 vCPUs (Intel Xeon).", "r²SCAN+rVV10 single point with electric field gradients on a coarser k-mesh as a check (24 atoms, 120 k-points, spin-polarised): 6.5 min on 16 vCPUs (Intel Xeon).", "Together these used 2.4 vCPU-hours."]}}